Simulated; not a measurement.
{"formula": "KNiTiS3", "space_group": "P2_1/m", "property": "effective masses", "method": {"name": "r²SCAN without spin–orbit coupling or phonons, as the bare bands' conductivity masses, averaged over each edge's carriers at 300 K", "program": "The DFT code and BoltzTraP2 26.3.1"}, "notes": ["A carrier's mass is the harmonic mean over directions.", "The distance to the next band is the least at one k-point, among the states within 0.1 eV of the edge.", "The masses are averaged over magnetic domains.", "The moments are held in their order, which a real crystal may have lost at 300 K. Another order, even of nearly the same energy, can halve or double a heavy mass.", "The remaining notes are on the crystal's structure and ground state.", "r²SCAN's large moments can open a gap in a chalcogenide or pnictide of Fe, Co or Ni that is really a metal, as FeSe is, though a real gap may also be over twice as wide.", "r²SCAN can choose the wrong magnetic order, or give one to a crystal that really has none."], "caution": "Some of these results are doubtful; see the notes after them.", "structure": {"cell": {"a": 8.302, "b": 3.566, "c": 8.99, "beta": 113.09}, "sites": [["K", "2e", 0.2279, 0.25, 0.2508], ["Ni", "2e", 0.0825, 0.25, 0.5963], ["Ti", "2e", 0.6875, 0.25, 0.1615], ["S", "2e", 0.1212, 0.25, 0.8585], ["S", "2e", 0.5287, 0.25, 0.8587], ["S", "2e", 0.7777, 0.25, 0.4493]], "relaxed_in": "r²SCAN", "starting_structure": "a calculated one from the Alexandria database"}, "values": {"electron_mass_mₑ": 3.4, "electron_masses_by_direction_mₑ": {"at 6° from [101]": 2.2, "along b": 2.7, "at 11° from [10−1]": 20}, "electron_density_of_states_mass_mₑ": 3.7, "effective_density_of_conduction_states_at_300_K_per_cm3": 1.8e+20, "distance_to_the_next_conduction_band_of_its_spin_eV": 0.05, "hole_mass_mₑ": 1.4, "hole_masses_by_direction_mₑ": {"along [101]": 0.71, "along b": 1.4, "at 5° from [10−1]": 37}, "hole_density_of_states_mass_mₑ": 3.4, "effective_density_of_valence_states_at_300_K_per_cm3": 1.6e+20, "distance_to_the_next_valence_band_of_its_spin_eV": 0.13}, "ground_state": {"method": "r²SCAN", "program": "dft", "energy_above_hull_meV_per_atom": 0, "magnetic_order": "antiferromagnetic"}, "notes_on_the_results": {"notes": ["The gap of these bands, 0.23 eV, is well under HSE06's, 1.05, but HSE06 can overstate the gaps of such compounds, so either may be the nearer.", "The real crystal may be a metal, without these band edges.", "The magnetic cell is twice as large as the crystal's primitive cell. That folds the bands, so the next band can be the same one, brought from another wavevector.", "The remaining notes are on the crystal's structure and ground state.", "In its magnetic order, a distortion strains the crystal by up to 0.3% and shifts atoms by up to 0.08 Å, which is averaged out in the structure that is given."], "on_the_method": {"known_error": "We have no test on magnets or on bands as narrow as its electrons', whose masses depend strongly on the functional, and whose real carriers often hop as small polarons."}}, "run_times": {"this_property": ["r²SCAN single point with band energies, 5 runs (24 atoms, 96 k-points, spin-polarised): from 1.9 min (bands at 61 k-points) to 3.8 min (bands at 320 k-points) on 16 vCPUs (Intel Xeon), summing to 13 min.", "BoltzTraP2, band interpolation and Boltzmann transport (24 atoms, 14 bands, 587 irreducible k-points): 7 s on 4 vCPUs (Intel Xeon).", "Together these used 3.6 vCPU-hours."]}}